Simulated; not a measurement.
{"formula": "Ca3Er2PuN6", "space_group": "C2/m", "property": "effective masses", "method": {"name": "r²SCAN without spin–orbit coupling or phonons, as the bare bands' conductivity masses, averaged over each edge's carriers at 300 K", "program": "Our DFT code and BoltzTraP2 26.3.1", "known_error": "We have no test on magnets or on bands as narrow as its electrons', whose masses depend strongly on the functional, and whose real carriers often hop as small polarons."}, "notes": ["A carrier's mass is the harmonic mean over directions.", "The distance to the next band is the least at one k-point, among the states within 0.1 eV of the edge.", "A density-of-states mass is that of one band with both spins which would hold as many carriers.", "Real 4f levels, which are left out, can lie within the gap, and then take the place of a band edge.", "The moments are held in their order, which a real crystal may have lost at 300 K. Another order, even of nearly the same energy, can halve or double a heavy mass.", "In reality an actinide's 5f bands are much changed by spin–orbit coupling and by correlation, which are left out, so the figures for any edge that is made of them are only a rough guide.", "Coordinates of k are in the reciprocal axes of the conventional cell.", "The remaining notes are on the crystal's structure and ground state.", "Er is calculated as trivalent, with its 4f electrons held in the core, so their moment and levels are left out. Its PAW file is pslibrary's, regenerated with an added f projector that was set by agreement with VASP.", "A partly filled 5f shell has several states in r²SCAN, and a calculation can end in one that is up to 0.1 eV per atom above the lowest, with another gap and another ranking of the magnetic orders.", "r²SCAN puts the filled 5f levels of plutonium too high and the empty ones too low, so the real gap may be much wider than r²SCAN's. Spin–orbit coupling, which is left out, splits the 5f bands of plutonium, and may change the band gap markedly.", "r²SCAN can choose the wrong magnetic order, or give one to a crystal that really has none."], "caution": "Some of these results are doubtful; see the notes after them.", "structure": {"cell": {"a": 5.909, "b": 10.296, "c": 5.992, "beta": 109.13}, "sites": [["Ca", "2a", 0, 0, 0], ["Ca", "4g", 0, 0.3315, 0], ["Er", "4h", 0, 0.1684, 0.5], ["Pu", "2d", 0, 0.5, 0.5], ["N", "4i", 0.2673, 0, 0.7115], ["N", "8j", 0.2315, 0.3427, 0.7225]], "relaxed_in": "r²SCAN", "starting_structure": "a calculated one from the Alexandria database"}, "values": {"electron_mass_mₑ": 6.0, "electron_masses_by_direction_mₑ": {"along b": 4.4, "at 4° from the normal to the ab plane": 5.6, "at 4° from a": 10}, "electron_density_of_states_mass_mₑ": 6.3, "effective_density_of_conduction_states_at_300_K_per_cm3": 4e+20, "conduction_bottom_at": "zone-boundary point k = (0.5, 0.5, 0)", "distance_to_the_next_conduction_band_of_its_spin_eV": 0.0, "distance_to_the_conduction_bottom_of_the_other_spin_eV": 0.7, "hole_mass_mₑ": 1.3, "hole_masses_by_direction_mₑ": {"at 4° from a": 0.88, "along b": 1.0, "at 4° from the normal to the ab plane": 3.7}, "hole_density_of_states_mass_mₑ": 1.3, "effective_density_of_valence_states_at_300_K_per_cm3": 3.8e+19, "valence_top_at": "near k = (0.66, 0, −0.45)", "distance_to_the_next_valence_band_of_its_spin_eV": 0.81, "distance_to_the_valence_top_of_the_other_spin_eV": 1.04}, "ground_state": {"method": "r²SCAN", "program": "our DFT code", "energy_above_hull_meV_per_atom": 2, "magnetic_order_without_4f_moments": "ferromagnetic", "kind_of_order_is_decided_in_this_method": false}, "notes_on_the_results": {"notes": ["HSE06 puts the valence top near k = (0.67, 0, −0.33), so the holes' masses may differ from these.", "The gap of these bands, 0.39 eV, is well under HSE06's, 1.50, so their edges may be other states than the real ones, or have other shapes.", "The remaining notes are on the crystal's structure and ground state.", "The ground state's moments on plutonium are the spins alone, without the orbital moments that spin–orbit coupling brings. The real moments on plutonium, and their order, may be quite different, or they may vanish.", "The magnetic order is undecided, since the lowest states are too close to rank with confidence.", "The gap depends on the order: in r²SCAN and on the same k-points, another state, with opposed spins and no net moment, has a gap that is 0.10 eV wider.", "A further run in VASP shows that spin–orbit coupling may open, close or invert a gap in the ground state."]}, "run_times": {"this_property": ["Our DFT code, r²SCAN single point with band energies, 6 runs (12 atoms, 240 k-points, spin-polarised): from 18 s (bands at 1 k-point) to 72 s (bands at 320 k-points) on 16 vCPUs, summing to 4.5 min.", "BoltzTraP2, band interpolation and Boltzmann transport (12 atoms, 5 bands, 620 irreducible k-points): 10 s on 4 vCPUs (AMD EPYC).", "Together these used 73 vCPU-minutes."]}}